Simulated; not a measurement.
{"formula": "FeUCl6", "space_group": "C2/m", "property": "Bader charges", "method": {"name": "r²SCAN+U+rVV10 (U = 2.5 eV on Fe), with Bader's analysis of the density", "program": "our DFT code", "known_error": "In our tests on over 100 crystals, our DFT code's and VASP's mean charges of an element differed by 0.01 e in the median, and by about 0.3 e at most, in perchlorates, where our DFT code's match a calculation with all the electrons."}, "notes": ["Sites are numbered by element in the order of the structure's list, and are given only where an element's atoms differ by 0.05 e or more.", "A Bader charge is not an oxidation state: in a salt it's usually smaller, and in an alloy it also counts how the atoms share the space.", "Our own script averages the atoms' charges, and gives any maximum of the density on a bond between two like atoms of a non-metal or metalloid to those atoms.", "The values leave out spin–orbit coupling.", "The remaining notes are on the crystal's structure and ground state.", "A partly filled 5f shell has several states in r²SCAN, and a calculation can end in one that is up to 0.1 eV per atom above the lowest, with another gap and another ranking of the magnetic orders. In our tests against measurement, r²SCAN bound uranium's fluorides and chlorides too strongly, by 0.06 to 0.24 eV per atom, and most at its highest valences.", "The ground state's moments on uranium are the spins alone, without the orbital moments that spin–orbit coupling brings. The real moments on uranium, and their order, may be quite different, or they may vanish.", "r²SCAN puts the filled 5f levels of uranium too high and the empty ones too low, so the real gap may be much wider than r²SCAN's, as it was by 1.5 to 2 eV in our tests of three dioxides.", "r²SCAN+U+rVV10 can choose the wrong magnetic order, or give one to a crystal that really has none."], "caution": "The crystal's structure or ground state is in some doubt; see the notes after the results.", "structure": {"cell": {"a": 6.29, "b": 11.017, "c": 6.304, "beta": 108.02}, "sites": [["Fe", "2a", 0, 0, 0], ["U", "2d", 0, 0.5, 0.5], ["Cl", "4i", 0.2412, 0, 0.7614], ["Cl", "8j", 0.2383, 0.1609, 0.2406]], "relaxed_in": "r²SCAN+U+rVV10 (U = 2.5 eV on Fe)", "starting_structure": "a calculated one from the Alexandria database"}, "values": {"mean_charges_e": {"Fe": 1.38, "U": 2.41, "Cl": -0.63}, "charges_of_unlike_sites_e": {"Cl1": -0.67, "Cl2": -0.62}, "mean_basin_volumes_Å3": {"Fe": 10.8, "U": 18.8, "Cl": 29.6}}, "ground_state": {"method": "r²SCAN+U+rVV10", "program": "our DFT code", "energy_above_hull_meV_per_atom": 56, "magnetic_order": "ferrimagnetic", "kind_of_order_is_decided_in_this_method": false}, "notes_on_the_results": {"notes": ["The remaining notes are on the crystal's structure and ground state.", "The magnetic order is undecided, since the lowest states are too close to rank with confidence."]}, "run_times": {"this_property": ["Our DFT code, r²SCAN+U+rVV10 single point with Bader charges (8 atoms, 200 k-points, spin-polarised): 2.9 min on 16 vCPUs (Intel Xeon)."]}}